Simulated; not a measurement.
{"formula": "RbSc(SeO3)2", "space_group": "P6_3mc", "property": "phonon spectrum", "method": {"name": "harmonic phonons by finite displacements in r²SCAN", "program": "The DFT code for the forces and phonopy 4.13 for the dynamical matrices, with our own scripts for the force constants, their interpolation and the sums", "known_error": "In our tests of r²SCAN on insulators without moments, the highest optical frequency at Γ, without any longitudinal shift, was typically 1.3% from the measured one (91 crystals) and the entropy at 298 K 1.2% (62), with nine in ten within about 6 and 4%, but one soft polar mode was 30% too low. Those tests had phonopy's usual interpolation, and not this one, which hasn't been tested against measurement. It's least sure for the softest sound waves, which it can make too stiff or too soft, and so for the displacements, above all in layers, chains or molecules."}, "notes": ["The force constants are from frozen waves at 4 distinct wavevectors, on a superlattice that is at least 11 Å across.", "The LO–TO splitting is from Born charges and ε∞ found by perturbation theory with r²SCAN.", "The sums over the modes are given whether or not the crystal survives to each temperature, and leave out anharmonicity and thermal expansion.", "An instability between the calculated wavevectors could be missed, as could a weak one to a uniform strain.", "The Debye temperature is that of a Debye spectrum with the same mean frequency, and can lie far from the usual one, which rests on the sound waves.", "The remaining notes are on the crystal's structure and ground state.", "The gap in r²SCAN is typically 20 to 30% too narrow, by our tests."], "structure": {"cell": {"a": 5.622, "c": 12.263}, "sites": [["Rb", "2b", "1/3", "2/3", 0], ["Sc", "2b", "1/3", "2/3", 0.3092], ["Se", "2a", 0, 0, 0.3441], ["Se", "2b", "1/3", "2/3", 0.6527], ["O", "6c", 0.1559, 0.8441, 0.4084], ["O", "6c", 0.4904, 0.5096, 0.7119]], "relaxed_in": "r²SCAN", "starting_structure": "a measured one from the Crystallography Open Database"}, "values": {"has_imaginary_modes": false, "highest_frequency_cm-1": 920, "optical_frequencies_at_gamma_cm-1": [40, 40, 53, 53, 56, 57, 58, 65, 65, 90, 90, 94, 94, 96, 96, 161, 166, 166, 168, 170, 170, 184, 184, 251, 251, 252, 252, 283, 283, 284, 284, 285, 295, 347, 347, 347, 347, 393, 415, 417, 417, 417, 417, 547, 580, 682, 682, 684, 684, 714, 714, 715, 715, 809, 810, 899, 920], "frequencies_at_zone_boundary_cm-1": {"A": [25, 25, 25, 25, 36, 36, 57, 57, 61, 61, 61, 61, 95, 95, 95, 95, 100, 100, 166, 166, 168, 168, 168, 168, 184, 184, 251, 251, 251, 251, 283, 283, 283, 283, 297, 297, 347, 347, 347, 347, 414, 414, 417, 417, 417, 417, 580, 580, 683, 683, 683, 683, 715, 715, 715, 715, 810, 810, 919, 919], "M": [47, 49, 54, 56, 74, 77, 78, 79, 86, 89, 91, 93, 118, 120, 121, 123, 125, 126, 144, 144, 163, 166, 170, 170, 219, 219, 244, 244, 258, 260, 283, 286, 288, 288, 309, 315, 330, 331, 353, 358, 400, 405, 416, 416, 437, 437, 531, 531, 685, 685, 717, 718, 718, 722, 802, 803, 841, 863, 883, 896], "L": [48, 48, 55, 55, 76, 76, 78, 78, 88, 88, 91, 91, 120, 120, 123, 123, 125, 125, 143, 143, 165, 165, 170, 170, 219, 219, 244, 244, 259, 259, 285, 285, 288, 288, 313, 313, 330, 330, 355, 355, 402, 402, 416, 416, 437, 437, 531, 531, 685, 685, 718, 718, 719, 719, 803, 803, 851, 851, 891, 891]}, "dispersion_cm-1": {"(ζ, 0, 0)": {"ζ = 0": [0, 0, 0, 40, 40, 53, 53, 56, 57, 58, 65, 73, 89, 90, 94, 95, 96, 96, 161, 166, 166, 168, 170, 170, 184, 184, 251, 252, 252, 252, 283, 283, 284, 285, 295, 338, 347, 347, 347, 381, 393, 415, 417, 417, 417, 429, 547, 580, 682, 684, 684, 700, 714, 714, 715, 809, 810, 850, 899, 920], "ζ = 1/4*": [36, 46, 48, 51, 56, 67, 74, 78, 83, 87, 87, 92, 98, 100, 105, 108, 111, 115, 146, 148, 157, 161, 166, 166, 205, 205, 246, 247, 254, 258, 284, 286, 287, 288, 322, 333, 338, 339, 342, 358, 400, 409, 416, 417, 432, 437, 537, 544, 684, 685, 708, 711, 716, 716, 783, 807, 808, 857, 893, 908], "ζ = 1/2": [47, 49, 54, 56, 74, 77, 78, 79, 86, 89, 91, 93, 118, 120, 121, 123, 125, 126, 144, 144, 163, 166, 170, 170, 219, 219, 244, 244, 258, 260, 283, 286, 288, 288, 309, 315, 330, 331, 353, 358, 400, 405, 416, 416, 437, 437, 531, 531, 685, 685, 717, 718, 718, 722, 802, 803, 841, 863, 883, 896]}, "(ζ, ζ, 0)": {"ζ = 0": [0, 0, 0, 40, 40, 53, 53, 56, 57, 58, 65, 73, 89, 90, 94, 95, 96, 96, 161, 166, 166, 168, 170, 170, 184, 184, 251, 252, 252, 252, 283, 283, 284, 285, 295, 338, 347, 347, 347, 381, 393, 415, 417, 417, 417, 429, 547, 580, 682, 684, 684, 700, 714, 714, 715, 809, 810, 850, 899, 920], "ζ = 1/3*": [57, 57, 74, 75, 78, 78, 85, 87, 87, 91, 113, 113, 117, 117, 117, 118, 126, 126, 151, 151, 151, 155, 159, 159, 222, 224, 266, 266, 266, 267, 273, 273, 282, 282, 296, 296, 332, 332, 361, 366, 388, 388, 424, 424, 438, 438, 527, 528, 688, 688, 717, 719, 721, 721, 803, 803, 857, 857, 885, 885], "ζ = 1/2": [47, 49, 54, 56, 74, 77, 78, 79, 86, 89, 91, 93, 118, 120, 121, 123, 125, 126, 144, 144, 163, 166, 170, 170, 219, 219, 244, 244, 258, 260, 283, 286, 288, 288, 309, 315, 330, 331, 353, 358, 400, 405, 416, 416, 437, 437, 531, 531, 685, 685, 717, 718, 718, 722, 802, 803, 841, 863, 883, 896]}, "(0, 0, ζ)": {"ζ = 0": [0, 0, 0, 40, 40, 53, 53, 56, 57, 58, 65, 65, 89, 94, 94, 96, 96, 107, 164, 166, 166, 168, 170, 170, 184, 184, 251, 251, 252, 252, 283, 283, 284, 284, 295, 299, 347, 347, 347, 347, 414, 415, 417, 417, 417, 417, 580, 580, 682, 682, 684, 684, 714, 714, 715, 715, 809, 811, 918, 920], "ζ = 1/4*": [12, 12, 19, 35, 35, 50, 56, 56, 56, 57, 64, 64, 93, 94, 94, 96, 96, 105, 165, 166, 166, 167, 169, 169, 184, 184, 251, 251, 252, 252, 283, 283, 284, 284, 296, 298, 347, 347, 347, 347, 414, 415, 417, 417, 417, 417, 580, 580, 683, 683, 683, 683, 714, 714, 715, 715, 810, 810, 919, 919], "ζ = 1/2": [25, 25, 25, 25, 36, 36, 57, 57, 61, 61, 61, 61, 95, 95, 95, 95, 100, 100, 166, 166, 168, 168, 168, 168, 184, 184, 251, 251, 251, 251, 283, 283, 283, 283, 297, 297, 347, 347, 347, 347, 414, 414, 417, 417, 417, 417, 580, 580, 683, 683, 683, 683, 715, 715, 715, 715, 810, 810, 919, 919]}}, "density_of_states": {"bin_width_cm-1": 50, "percent_of_modes": [3, 18, 12, 8, 5, 12, 7, 4, 8, 0, 3, 0, 0, 4, 7, 1, 5, 3, 1]}, "mean_frequency_cm-1": 332, "mean_frequency_by_element_cm-1": {"Rb": 81, "Sc": 275, "Se": 261, "O": 408}, "debye_temperature_of_the_mean_frequency_K": 638, "widest_gap_cm-1": 102, "branch_groups": [{"branches": 24, "range_cm-1": [0, 171], "kinetic_energy_percent": {"O": 38, "Se": 32, "Rb": 25}}, {"branches": 2, "range_cm-1": [183, 224], "kinetic_energy_percent": {"O": 94}}, {"branches": 14, "range_cm-1": [244, 381], "kinetic_energy_percent": {"O": 61, "Sc": 29}}, {"branches": 6, "range_cm-1": [388, 438], "kinetic_energy_percent": {"O": 76, "Se": 13, "Sc": 11}}, {"branches": 2, "range_cm-1": [527, 580], "kinetic_energy_percent": {"O": 78, "Se": 15}}, {"branches": 10, "range_cm-1": [682, 864], "kinetic_energy_percent": {"O": 84, "Se": 16}}, {"branches": 2, "range_cm-1": [882, 920], "kinetic_energy_percent": {"O": 91}}], "zero_point_energy_meV_per_atom": 61.8, "vibrational_free_energy_meV_per_atom": {"50 K": 61, "100 K": 58, "200 K": 45, "298 K": 23, "600 K": -81, "1000 K": -273}, "vibrational_entropy_J_per_K_mol_atoms": {"50 K": 3.0, "100 K": 8.4, "200 K": 17.7, "298 K": 24.9, "600 K": 39.9, "1000 K": 52.0}, "isochoric_heat_capacity_J_per_K_mol_atoms": {"50 K": 5.4, "100 K": 10.4, "200 K": 16.3, "298 K": 19.5, "600 K": 23.1, "1000 K": 24.2}, "isochoric_specific_heat_at_298_K_J_per_g_K": 0.506, "mean_on_site_force_constant_N_per_m": {"Rb": 37, "Sc": 238, "Se": 565, "O": 223}, "rms_displacement_along_one_axis_at_298_K_Å": {"Rb": 0.129, "Sc": 0.095, "Se": 0.093, "O": 0.143}, "rms_displacement_along_one_axis_at_0_K_Å": {"Rb": 0.051, "Sc": 0.044, "Se": 0.04, "O": 0.07}, "rms_displacement_by_axis_at_298_K_Å": {"Rb": {"c": 0.135, "perpendicular to c": 0.126}, "Sc": {"c": 0.125, "perpendicular to c": 0.077}, "Se": {"c": 0.103, "perpendicular to c": 0.087}, "O": {"c": 0.169, "perpendicular to c": 0.128}}}, "ground_state": {"method": "r²SCAN", "program": "dft", "energy_above_hull_meV_per_atom": 0, "magnetic_order": "none"}, "notes_on_the_results": {"notes": ["For the interpolation, each force constant, apart from the dipoles' part, which is summed by Ewald's method, is shared among its pair's periodic images, with weights that fall as the seventh power of their distance, and the shares are then adjusted to meet Born and Huang's conditions of rotational invariance and zero stress. That leaves the modes at the superlattice's own wavevectors as they were calculated.", "The optical frequencies at Γ are without the shift of the longitudinal modes, which takes none above the highest.", "The zone's boundary is listed only where a wave doubles the cell. The softest mode there has 40% of its kinetic energy on Se, 26% on O, 22% on Rb and 12% on Sc, and moves the atoms mostly perpendicular to c.", "The dispersion's lines are in the reciprocal axes of the conventional cell, and run from Γ up to the wave that doubles the primitive cell. A point with * is interpolated, which is least sure for the lowest branches, and can make a real mode imaginary, or an imaginary one real. At ζ = 0 the longitudinal modes have their shift for that direction."]}, "run_times": {"this_property": ["r²SCAN single point, 17 runs (20 atoms, 32 k-points): 16 to 28 s each on 4 vCPUs (AMD EPYC), summing to 6.8 min.", "r²SCAN single point, 44 runs (40 atoms, 16 k-points): 12 to 27 s each on 16 vCPUs (AMD EPYC), summing to 12 min.", "r²SCAN DFPT permittivity and Born charges with their ground state (20 atoms, 32 k-points, further k-points of its own for the field's response): 23 s on 16 vCPUs (Intel Xeon).", "phonopy, phonon spectrum and thermal properties from given force constants (20 atoms): 3 s on 4 vCPUs (AMD EPYC).", "phonopy, phonon spectrum and thermal properties from given force constants (20 atoms): 35 s on 1 vCPU (Intel Xeon).", "phonopy, phonon density of states from given force constants (20 atoms): 9 s on 1 vCPU (Intel Xeon).", "phonopy, phonon dispersion from given force constants (20 atoms): 1 s on 1 vCPU (Intel Xeon).", "Together these used 3.9 vCPU-hours."]}}